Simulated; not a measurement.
{"formula": "CdGeAs2", "space_group": "I-42d", "property": "sound speeds, the Debye temperature, and rough estimates of the thermal conductivity", "method": {"name": "Christoffel's equation for sound, starting from the crystal as relaxed in PBE+D3", "program": "dft", "run_in": "PBE+D3", "by_quantity": ["Debye temperature, longitudinal speed of sound, transverse speed of sound: PBE+D3, from the elastic constants"], "in_general": "The elastic constants, from strained cells in the ground state's own method, give the speeds and the Debye temperature. Cahill's model gives the conductivity of a glass, and Slack's formula a rough one for the crystal, with no scattering calculated and the anharmonicity guessed from Poisson's ratio. In our test on 51 measured crystals, with r²SCAN's elastic constants, Slack's was typically off by a factor of 2.6, either way. The ground state's own program gives the stresses. Our own scripts fit the elastic constants to them, and apply the published formulas."}, "structure": {"cell": {"a": 5.976, "c": 11.296}, "sites": [["Cd", "4a", 0, 0, 0], ["Ge", "4b", 0, 0, 0.5], ["As", "8d", 0.2763, 0.25, 0.125]], "relaxed_in": "PBE+D3", "starting_structure": "a calculated one from the Materials Project"}, "values": {"longitudinal_sound_speed_of_a_polycrystal_in_km/s": 4.16, "shear_sound_speed_of_a_polycrystal_in_km/s": 2.23, "Debye_mean_of_the_sound_speeds_in_km/s": 2.47, "highest_sound_speed_in_any_direction_in_km/s": 4.44, "lowest_sound_speed_in_any_direction_in_km/s": 1.73, "acoustic_impedance_of_a_polycrystal_in_MRayl": 22.9, "Debye_temperature_from_the_elastic_constants_in_K": 251, "least_lattice_thermal_conductivity_at_300_K_by_Cahill's_model_in_W/(m_K)": 0.53, "lattice_thermal_conductivity_at_300_K_by_Slack's_formula_in_W/(m_K)": 3.2}, "notes_on_the_results": {"notes": ["Sound, from the elastic constants by the DFT code's PBE+D3: in a polycrystal 4.16 km/s lengthwise and 2.23 in shear, from a bulk modulus of 58.8 GPa, a shear modulus of 27.5 GPa and a density of 5.51 g/cm³. Its acoustic impedance is 22.9 MRayl.", "The three waves' speeds in km/s are 3.94, 2.62 and 2.56 along a; 3.70, 2.62 and 2.62 along c. Over all directions they range from 1.73 to 4.44.", "Debye temperature: 251 K, from a mean speed of 2.47 km/s, which is over the single crystal's directions and weights the slowest waves most.", "Cahill's model gives 0.53 W/(m K) at 300 K for the conductivity that its lattice would have as a glass, which is roughly the least that it could have.", "Slack's formula gives 3.2 W/(m K) at 300 K, for 8 atoms in the primitive cell and a Grüneisen parameter of 1.76, which is only guessed from Poisson's ratio, 0.30. No scattering of phonons was calculated."]}, "run_times": {"this_calculation": ["PBE+D3 relaxation in a fixed cell for the elastic constants, 4 runs (8 atoms, 12×12×12 k-mesh): from 54 s (4 steps) to 2.2 min (5 steps) on 16 vCPUs, summing to 6.3 min."]}}